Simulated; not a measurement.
{"formula": "TaIr4Al5", "space_group": "P4/mmm", "property": "Mössbauer parameters", "of": {"nucleus": "193Ir"}, "method": {"name": "r²SCAN", "program": "dft", "known_error": "These runs use's own PAW data, which differ from the ground state's."}, "notes": ["Spin–orbit coupling is left out, which can move the gradients at and beside Ta and Ir. In our tests it moved some heavy elements' by next to nothing, and Bi's in Bi₂Se₃ by over half."], "values": {"sites": {"Ir1": {"isomer_shift_mm_per_s": -0.28, "quadrupole_splitting_mm_per_s": 1.12, "Vzz_1e21_V_per_m2": 7.26, "asymmetry": 0, "Vzz_axis": "along c"}, "Ir2": {"isomer_shift_mm_per_s": -0.41, "quadrupole_splitting_mm_per_s": 1.03, "Vzz_1e21_V_per_m2": 6.66, "asymmetry": 0, "Vzz_axis": "along c"}}, "mean_isomer_shift_mm_per_s": -0.35}, "structure": {"cell": {"a": 2.959, "c": 16.027}, "sites": [["Ta", "1a", 0, 0, 0], ["Ir", "2g", 0, 0, 0.2155], ["Ir", "2g", 0, 0, 0.4057], ["Al", "1d", 0.5, 0.5, 0.5], ["Al", "2h", 0.5, 0.5, 0.1207], ["Al", "2h", 0.5, 0.5, 0.3099]], "relaxed_in": "r²SCAN", "starting_structure": "a guess, made by putting other elements into a known structure and scaling its cell"}, "ground_state": {"method": "r²SCAN", "program": "dft", "energy_above_hull_meV_per_atom": 31, "magnetic_order": "none"}, "notes_on_the_results": {"notes": ["The parameters are for atoms at rest. Velocities are for the γ ray of 73 keV. The splitting has the sign of eQVzz, for the ground level's tabulated quadrupole moment Q of +751 mb (Stone, IAEA, INDC(NDS)-0833, 2021). A site's number counts its element's sites in the structure's order.", "By Löwdin's projections in the DFT code, Ir1's d orbitals hold 8.19 electrons, and dxy + dx²−y² − (dxz + dyz)/2 − dz² is −0.04, with z along the axis of Vzz; Ir2's d orbitals hold 8.19 electrons, and dxy + dx²−y² − (dxz + dyz)/2 − dz² is −0.01, with z along the axis of Vzz. These counts move charge from anions to cations, so they compare only between sites with like neighbours, and to about 0.03 electron. A positive imbalance makes Vzz more positive, but uneven p orbitals, which aren't counted, often outweigh it.", "The isomer shift is against Ir metal, from the density at the nucleus by a straight line that is fitted to the measured shifts of 7 sites. So few sites make the known error itself unsure, and five of them are complex ions, which we calculated in salts of our own choice."]}, "run_times": {"this_property": ["r²SCAN single point with electric field gradients (10 atoms, 2,904 k-points): 88 s on 4 vCPUs (Intel Xeon).", "r²SCAN single point with electric field gradients on a coarser k-mesh as a check (10 atoms, 1,350 k-points): 54 s on 4 vCPUs (Intel Xeon).", "r²SCAN single point (10 atoms, 676 k-points): 18 s on 4 vCPUs (AMD EPYC).", "Together these used 11 vCPU-minutes."]}}